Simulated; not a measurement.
{"formula": "Ba2LaNbO6", "space_group": "C2/m", "property": "point defect", "of": {"defect": "Ba on La's site"}, "method": {"name": "r²SCAN supercell at one k-point, searched from several starting structures in PBEsol, relaxed in VASP, given its energies by single points in our DFT code, corrected for its size, and set against HSE06's band edges", "program": "VASP 6.6.1 for the supercells' structures, with our DFT code for their energies, our DFT code for the band edges and the permittivity, and pydefect 0.10.1 for the correction", "known_error": "This sort of defect wasn't checked systematically, but donors' levels deeper than 0.1 eV were 0.4 eV from measured ones on average, and anion vacancies' 0.6 eV, and localised holes were up to 0.8 eV too deep; formation energies were 0.5 eV off for Schottky and Frenkel pairs, nearly all in halides, and a like calculation of neutral oxygen vacancies was 0.8 eV off. All those tests but the oxygen vacancies' had VASP's energies for the supercells, and not our DFT code's. The cells weren't relaxed again in our DFT code, which would usually change the energies only slightly."}, "notes": ["Charges from +1 to −1 were calculated, in a supercell of 60 atoms whose images lie 10.5 Å apart. There, at one mean-value k-point, away from Γ, VASP relaxed ten defect structures with PBEsol, and then, with r²SCAN, the best at each charge that the defect held. A relaxation stops, often at its first step in the second functional, once it is predicted to gain under 4 meV more in the first or 8 meV in the second, and that gain is counted. One that runs out of steps may have up to 50 meV left. The size correction (after Kumagai and Oba) uses a static permittivity of 35 to 61 by axis.", "This Ba has no valence electron left to give once the defect's charge is −1, so at +1 the further holes are on the host's atoms. Only the nearest neighbours are listed, so longer bonds may be left out. In such a compound of Nb, HSE06's gap may be too wide as well as too narrow, and the levels' depths err with it. The edges' error also passes into the formation energies of charged states, and of those with a shallow or localised carrier.", "The remaining notes are on the crystal's structure and ground state.", "In a wide-gap oxide of Ti, V, Nb, Ta, Mo or W, the gap in r²SCAN is typically 0 to 15% below the measured edge of absorption, by our tests."], "caution": "Some of these results are doubtful; see the notes after them.", "structure": {"cell": {"a": 10.529, "b": 6.092, "c": 6.171, "beta": 125.13}, "sites": [["Ba", "4i", 0.2478, 0, 0.7407], ["La", "2a", 0, 0, 0], ["Nb", "2d", 0, 0.5, 0.5], ["O", "4i", 0.2738, 0, 0.2012], ["O", "8j", 0.0402, 0.2687, 0.3152]], "relaxed_in": "r²SCAN", "starting_structure": "a measured one from the Crystallography Open Database"}, "values": {"host_band_gap_eV": 4.58, "stable_charges": null, "transition_levels": [{"charges": "0/-1", "above_valence_band_eV": null, "below_conduction_band_eV": null}], "formation_energy_with_fermi_level_at_valence_band_top_eV": {"0": null, "-1": 2.4}, "formation_energy_with_fermi_level_in_mid_gap_eV": 0.11, "growth_for_these_energies": {"favours_the_defect": "most", "chemical_potentials_from_elements_at_0_K_eV": {"Ba": -4.45, "La": -7.59}, "in_equilibrium_with": ["O₂ gas at 1000 K and 1 bar", "solid Ba₆Nb₂O₁₁ (structure by analogy)"]}, "opposite_growth": {"chemical_potentials_from_elements_at_0_K_eV": {"Ba": -1.55, "La": -2.58}, "in_equilibrium_with": ["solid La₂O₃ from the Materials Project", "solid BaNbO₃ from the Materials Project"], "adds_to_formation_energy_eV": 2.1}, "unpaired_electrons": {"0": 1, "-1": 0}}, "ground_state": {"method": "r²SCAN", "program": "our DFT code", "energy_above_hull_meV_per_atom": 0, "magnetic_order": "none"}, "notes_on_the_results": {"notes": ["Aligned by the mean electrostatic potential, HSE06's valence-band top lies 0.72 eV below r²SCAN's, and its conduction-band bottom 0.29 eV above r²SCAN's, whose gap is 3.58 eV with the supercell's settings. Unless it is said below, a deep level stays put while those edges move, so its depth changes by that edge's shift.", "The formation energies and levels are from single points in our DFT code with r²SCAN, at the same k-point, on the structures that VASP relaxed: the perfect cell's and the defect's at charges of +1, 0 and −1, and also as the trapped hole distorts it. The elements' energies are our DFT code's too, as the chemical potentials are. The structures, the spins, the orbitals that decide which states count and the relaxation that follows a capture are VASP's. So are r²SCAN's own gap and band edges above.", "At a charge of −1, it has 6 O at 2.52 to 2.54 Å, where La had 6 O at 2.39 Å. At a charge of +1, it has 6 O at 2.50 to 2.61 Å, where La had 6 O at 2.39 Å, and one O atom has moved 1.3 Å off its site, and two O have formed a bond of 1.48 Å.", "The following capture's numbers are only for information, and aren't settled, since the energy of one of its two charges isn't. At a charge of 0 the defect can capture an electron from the conduction-band bottom, which frees 3.62 eV. The atoms then move, by 8.5 amu^½ Å in mass-weighted distance, and give 1.38 eV to phonons, so the emission peaks at 2.24 eV. Of that relaxation, 0.36 eV is the correction for the cell's size, mostly for the ions' polarisation beyond it. The motion and its forces are only those within the cell. By the forces that set off that motion, the phonons' mean energy is 51 meV, and so the Huang–Rhys factor is 27. That makes the band 0.62 eV wide at half its height in the cold, and 0.72 eV at 300 K. The two states' parabolas cross 0.91 eV up, which is the classical barrier to capture without light. Any error in HSE06's gap passes into these energies. This capture is at the level (0/−1), 0.96 eV above the valence-band top and 3.62 eV below the conduction-band bottom. That isn't among the levels above, since the state at a charge of 0 misses being stable by 0.12 eV where it comes nearest. In that state the hole traps itself. It is shared by two O, which close from 2.77 to 2.31 Å and hold 44% of its orbital each.", "At a charge of +1, but for the move of the valence-band top to HSE06's, holes are bound hardly more deeply than in the perfect crystal, if at all, and may lie on the host. So that charge isn't counted. The charge 0 misses being stable by 0.12 eV. But its hole is taken to move with the valence-band top from r²SCAN to HSE06, which adds 0.72 eV, while those at +1 aren't, in much the same structure. So it may be stable, and its energy and levels aren't settled. Whether a charge more positive than 0 is stable isn't known, since that turns on an energy that this method can't give.", "These numbers aren't settled, and are only for information. The charges that came out stable are +1 and −1. A localised carrier's energy is from an orbital of the distorted cell without it, and moves with its band edge from r²SCAN to HSE06.", "O₂ is taken as no richer than at 1000 K and 1 bar, and all else is at 0 K. With the Fermi level less than 2.18 eV below the conduction-band bottom its energy is below zero, so it would form until it had pushed the Fermi level back.", "At one or more charges, the potentials at the distant atoms, on which the correction for the supercell's size is aligned, disagree among themselves. So that correction is unusually uncertain there, and the values that it's likeliest to spoil aren't given."]}, "run_times": {"this_property": ["Our DFT code, r²SCAN single point (10 atoms, 60 k-points): 10 s on 4 vCPUs (Intel Xeon).", "Our DFT code, HSE06 single point with band energies (10 atoms, 3×3×3 k-mesh, bands at 6 k-points): 24 s on 16 vCPUs (AMD EPYC).", "Our DFT code, r²SCAN single point with band energies (10 atoms, 5×5×5 k-mesh, bands at 4 k-points): 19 s on 4 vCPUs (Intel Xeon).", "Our DFT code, r²SCAN DFPT Γ-point phonons, permittivity and Born charges with their ground state (10 atoms, 60 k-points, further k-points of its own for the field's response): 18 s on 16 vCPUs (AMD EPYC).", "pydefect, finite-size charge corrections, 13 runs: 2 to 3 s each on 4 vCPUs, summing to 28 s.", "Our DFT code, r²SCAN single point, 5 runs (60 atoms, 1 k-point): from 17 s to 45 s (spin-polarised) on 4 vCPUs (Intel Xeon), summing to 2.5 min.", "Our DFT code, r²SCAN single point with band energies (10 atoms, 5×5×5 k-mesh, bands at 16 k-points): 14 s on 4 vCPUs (Intel Xeon).", "Its runs, timed or not, include those on the perfect crystal, and any on an element, but not those behind its hull of competing phases."]}}